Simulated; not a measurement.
{"formula": "ZnF3", "space_group": "R-3c", "property": "lattice thermal conductivity", "of": {"temperature_K": 300}, "method": {"name": "the phonons' Boltzmann equation with three-phonon, four-phonon and isotope scattering but none by electrons or spins, and wave-like tunnelling between branches, on forces from r²SCAN", "program": "The DFT code, phono3py 4.13 and FourPhonon 1.3, with our own scripts for the force constants", "known_error": "In our test on six metals, against the lattice's part in published calculations that have the electrons' scattering, three came within 15% and three were about 2 to 4 times too high, and four carbides and nitrides that we checked for their high values were 4 to 9 times too high."}, "notes": ["The conductivity is a mean over directions, for the perfect lattice as it is at 0 K, whether or not that survives to this temperature.", "The force constants were fitted to the forces in 108 randomly displaced supercells, without the long-range forces of Born charges, which need a gap.", "The forces are those of the ferromagnetic state that was calculated, at 0 K. Heat that the spins carry is left out, and so is their scattering of phonons. That scattering would lower the lattice's part, above all where the spins are disordered.", "In r²SCAN the crystal has no gap, or one of under 0.1 eV. Heat that electrons carry, which is most of a good metal's, is left out, and so is their scattering of phonons. In our test, InAs, InSb and black phosphorus, whose calculated gaps are under 0.1 eV, came within 13% of their measured conductivities. Cu, TiC and θ-TaN came within 15% of the lattice's part in published calculations that have that scattering, but W was 4 times as high. Al was about 2 to 3.5 times as high as published even without it. TiN, HfN, TaC and NbC, which were checked for their high values, were 4 to 9 times as high as published lattice parts.", "The strongest bonds set the cubic forces' share, which says little of a loosely held atom.", "The carriers' medians are weighted by the heat that each mode carries, and that of the free path needn't be the product of the other two. These medians follow whichever modes still carry the heat, so more scattering can raise them.", "Branches are counted from the lowest at each wavevector.", "The phonons' mesh has 1,089 wavevectors, and a listed mode's share of the heat is that of all its equivalent wavevectors together. The modes nearest Γ also stand for the longer waves that the mesh misses, so their shares, and those of the lowest frequencies, depend on the mesh.", "Tunnelling between branches is in the conductivity, and is left out of the shares of the heat and of the medians.", "The heat capacity and the diffusivity too are the vibrations' alone.", "The supercells' electrons are smeared by 0.2 eV, which weakens any anomaly that comes from the Fermi surface.", "Wavevectors q are in the reciprocal axes of the conventional cell.", "The remaining notes are on the crystal's structure and ground state.", "Without a U, r²SCAN can turn an insulating oxide or halide with moments into a metal.", "r²SCAN can give a metal moments that are too large, or that the real one lacks, and can choose the wrong order."], "caution": "Some of these results are doubtful; see the notes after them.", "values": {"conductivity_W_per_m_K": 5.4, "conductivity_by_axis_W_per_m_K": {"a": 4.5, "b": 4.5, "c": 7.2}, "isotopically_pure_conductivity_W_per_m_K": 5.4, "conductivity_in_100_nm_grains_W_per_m_K": 4.4, "conductivity_by_axis_within_one_100_nm_grain_W_per_m_K": {"a": 3.8, "b": 3.8, "c": 5.8}, "frequency_below_which_heat_is_carried_in_100_nm_grains_cm-1": {"50%": 79, "90%": 325}, "percent_of_heat_by_the_lowest_three_branches_in_100_nm_grains": 72, "lattice_thermal_diffusivity_mm2_per_s": 1.8, "isochoric_heat_capacity_MJ_per_m3_K": 3.03, "heat_carriers": {"median_free_path_nm": 12, "median_speed_km_per_s": 2.8, "median_lifetime_ps": 3.9, "percent_of_heat_capacity_that_carries_half_the_heat": 2.6}, "frequency_below_which_heat_is_carried_cm-1": {"50%": 69, "90%": 274}, "percent_of_heat_by_frequency_cm-1": {"0 to 50": 34, "50 to 100": 39, "100 to 150": 8, "150 to 200": 5, "200 to 250": 3, "250 to 300": 2, "300 to 350": 2, "350 to 400": 3, "over 400": 5}, "percent_of_heat_by_branch": {"1": 33, "2": 28, "3": 16, "4": 1, "5": 1, "6": 1, "7 to 24": 19}, "modes_that_carry_the_most_heat": [{"branch": 1, "at": "q = (1/11, 0, 0)", "equivalent_wavevectors": 6, "frequency_cm-1": 19, "speed_km_per_s": 3.7, "lifetime_ps": 39, "percent_of_heat": 4.3}, {"branch": 2, "at": "q = (1/11, 0, 0)", "equivalent_wavevectors": 6, "frequency_cm-1": 19, "speed_km_per_s": 3.2, "lifetime_ps": 40, "percent_of_heat": 3.1}, {"branch": 3, "at": "q = (1/11, 0, 0)", "equivalent_wavevectors": 6, "frequency_cm-1": 29, "speed_km_per_s": 4.9, "lifetime_ps": 14, "percent_of_heat": 2.7}, {"branch": 2, "at": "q = (0, 1/11, 1/3)", "equivalent_wavevectors": 6, "frequency_cm-1": 26, "speed_km_per_s": 3.2, "lifetime_ps": 31, "percent_of_heat": 2.6}, {"branch": 2, "at": "q = (1/11, 1/11, 1/3)", "equivalent_wavevectors": 12, "frequency_cm-1": 38, "speed_km_per_s": 3.6, "lifetime_ps": 11, "percent_of_heat": 1.9}, {"branch": 1, "at": "q = (1/11, 1/11, 1/3)", "equivalent_wavevectors": 12, "frequency_cm-1": 31, "speed_km_per_s": 2.8, "lifetime_ps": 18, "percent_of_heat": 1.7}, {"branch": 3, "at": "q = (0, 0, 1/3)", "equivalent_wavevectors": 2, "frequency_cm-1": 38, "speed_km_per_s": 4.5, "lifetime_ps": 22, "percent_of_heat": 1.6}, {"branch": 1, "at": "q = (1/11, 0, 1/3)", "equivalent_wavevectors": 6, "frequency_cm-1": 21, "speed_km_per_s": 1.9, "lifetime_ps": 44, "percent_of_heat": 1.3}], "heat_capacity_weighted_anharmonic_linewidth_percent_of_frequency": 4.9, "cubic_forces_at_classical_thermal_displacements_percent_of_harmonic": 26, "four_phonon_percent_of_heat_carrying_phonons_scattering": 7, "tunnelling_percent_of_conductivity": 8}, "structure": {"cell": {"a": 4.981, "c": 13.294}, "sites": [["Zn", "6b", 0, 0, 0], ["F", "18e", 0.3745, 0, 0.25]], "relaxed_in": "r²SCAN", "starting_structure": "a calculated one from the Alexandria database"}, "ground_state": {"method": "r²SCAN", "program": "dft", "energy_above_hull_meV_per_atom": 101, "magnetic_order": "ferromagnetic"}, "notes_on_the_results": {"notes": ["The conductivity would be 7% higher without four-phonon scattering, and 4% lower in the relaxation-time approximation.", "Our own correction for the longest sound waves, which phono3py's mesh samples poorly, gives 8% of the conductivity.", "The grains' walls are taken to scatter every phonon. The conductivity in grains includes 0.46 W/(m K) of tunnelling, which was calculated again with the walls' scattering added to the modes' widths. The values by axis within one grain include tunnelling.", "Tunnelling isn't calculated again for the mean values without four-phonon scattering and with one isotope of each element, but is held at 0.45 W/(m K).", "By the fitted force constants, the lowest optical mode at Γ is 124 cm⁻¹, with 100% of its kinetic energy on F; and the lowest mode of the waves that double the cell, at q = (0, 1/2, 1), is 70 cm⁻¹, with 60% of its kinetic energy on Zn and 40% on F. A mode can be low because its atoms are heavy, so these shares needn't show which atom is held most loosely.", "At 300 K its phonons are strongly damped. Heat then also shifts their frequencies, which is left out, and can change the value by a third or more.", "A separate calculation of its harmonic spectrum, by frozen waves, found no imaginary mode at its own wavevectors.", "The remaining notes are on the crystal's structure and ground state.", "The Zn ions lie on a symmetry axis and, by a rough count from the net moment, may have their d level partly filled, and no run started from a Jahn–Teller distortion that alternates from ion to ion. So r²SCAN could have missed a gap that needs such a distortion, or an order of the orbitals or charges."]}, "run_times": {"this_property": ["Drawing of randomly displaced supercells: 1 s on 4 vCPUs (AMD EPYC).", "r²SCAN single point, 112 runs (spin-polarised): from 9 s (24 atoms, 60 k-points) to 59 s (40 atoms, 98 k-points) on 16 vCPUs, summing to 42 min.", "phono3py and FourPhonon, phonon Boltzmann transport with three-phonon scattering and randomly sampled four-phonon processes, after a fit of force constants to given forces (8 atoms, 1,089 three-phonon q-points): 2.8 min on 16 vCPUs (Intel Xeon).", "Together these used 12 vCPU-hours."]}}